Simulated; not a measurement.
{"formula": "Pb2ZrTiO6", "space_group": "P4mm", "property": "dielectric response", "method": {"name": "r²SCAN perturbation theory, at 0 K", "program": "dft", "known_error": "In our tests of r²SCAN on salts of Pb or Bi, without spin–orbit coupling, no electronic permittivity under 10 was compared with a measurement."}, "notes": ["r²SCAN can greatly overstate the polar distortion of a salt of Pb or Bi, and the frequencies and the static permittivity may then be well off.", "The indices and the reflectance, at normal incidence, hold well below the gap and above the vibrations, and the polarisability is by Clausius and Mossotti's relation. A single permittivity is a mean over directions, and the single index and the reflectance follow from the mean electronic permittivity. The principal indices are listed lowest first, and the birefringence is their spread.", "Tensors have x along a and y in the plane of a and b, and a Born tensor is that of the atom at its site's listed position, with a row for each direction of the field. An element's sites are numbered in the structure's order.", "The listed frequencies are harmonic, at Γ and transverse, with each degenerate set given once, and a negative one is imaginary. Stability away from Γ wasn't calculated.", "The remaining notes are on the crystal's structure and ground state.", "The gap in r²SCAN is typically 20 to 30% too narrow, by our tests."], "caution": "Some of these results are doubtful; see the notes after them.", "values": {"static_permittivity": null, "electronic_permittivity": 5.91, "ionic_permittivity": null, "refractive_index": 2.43, "principal_refractive_indices": [2.388, 2.453, 2.453], "birefringence": 0.065, "reflectance_below_the_gap": 0.174, "electronic_polarisability_Å3_per_formula_unit": 20.3, "static_permittivity_tensor": null, "electronic_permittivity_tensor": [[6.02, 0, 0], [0, 6.02, 0], [0, 0, 5.7]], "born_charges_e": [{"site": "Pb1", "mean": 3.47, "tensor": [[3.86, 0, 0], [0, 3.86, 0], [0, 0, 2.7]]}, {"site": "Pb2", "mean": 3.6, "tensor": [[3.72, 0, 0], [0, 3.72, 0], [0, 0, 3.37]]}, {"site": "Zr", "mean": 5.58, "tensor": [[5.44, 0, 0], [0, 5.44, 0], [0, 0, 5.86]]}, {"site": "Ti", "mean": 5.6, "tensor": [[5.85, 0, 0], [0, 5.85, 0], [0, 0, 5.1]]}, {"site": "O1", "mean": -2.73, "tensor": [[-2.0, 0, 0], [0, -2.0, 0], [0, 0, -4.17]]}, {"site": "O2", "mean": -3.02, "tensor": [[-2.33, 0, 0], [0, -2.33, 0], [0, 0, -4.4]]}, {"site": "O3", "mean": -3.19, "tensor": [[-2.84, 0, 0], [0, -4.85, 0], [0, 0, -1.89]]}, {"site": "O4", "mean": -3.06, "tensor": [[-2.57, 0, 0], [0, -4.28, 0], [0, 0, -2.34]]}], "infrared_active_frequencies_cm-1": [-7, 36, 104, 134, 140, 152, 191, 221, 257, 265, 344, 449, 462, 580, 606, 809], "permittivity_that_each_adds": null, "other_optical_frequencies_cm-1": [283, 315], "highest_polar_longitudinal_frequency_cm-1": 830}, "measured": ["Measured on PbZr0.5Ti0.5O3 (perovskite, P4mm): electronic permittivity 5.64 (film, spectroscopic ellipsometry).", "Measured on PbZr0.5Ti0.5O3 (alloy, P4mm): refractive index 2.54 (film, ellipsometry at 633 nm)."], "structure": {"cell": {"a": 3.999, "c": 8.565}, "sites": [["Pb", "1a", 0, 0, 0], ["Pb", "1a", 0, 0, 0.4698], ["Zr", "1b", 0.5, 0.5, 0.711], ["Ti", "1b", 0.5, 0.5, 0.2056], ["O", "1b", 0.5, 0.5, 0.4109], ["O", "1b", 0.5, 0.5, 0.9393], ["O", "2c", 0.5, 0, 0.1733], ["O", "2c", 0.5, 0, 0.6519]], "relaxed_in": "r²SCAN", "starting_structure": "a calculated one from the Materials Project"}, "ground_state": {"method": "r²SCAN", "program": "dft", "energy_above_hull_meV_per_atom": 37, "magnetic_order": "none"}, "notes_on_the_results": {"notes": ["The static permittivity is too unsure to count as a result. A polar vibration, at 7i cm⁻¹, is too near zero to tell whether the crystal would distort, since for such a vibration a real frequency under 35 cm⁻¹ can't be told from an imaginary one. From the electrons and the real vibrations alone, the static permittivity would be 55.7 in the plane of a and b and 19.8 along c, with a mean of 43.7.", "The lowest optical vibration's kinetic energy is 57% O, 29% Pb and 13% Zr, and the highest one's 80% O and 17% Ti.", "By site, the lowest vibration's kinetic energy is 24% Pb1, 24% O3, 19% O2 and 13% Zr.", "The remaining notes are on the crystal's structure and ground state.", "Another structure of this formula, one from the Materials Project in space group P4mm too but with its atoms arranged differently, lies 16 meV per atom below the crystal."]}, "run_times": {"this_property": ["r²SCAN DFPT Γ-point phonons, permittivity and Born charges with their ground state (10 atoms, 100 k-points, further k-points of its own for the field's response): 21 s on 16 vCPUs (AMD EPYC).", "r²SCAN DFPT Γ-point phonons with their ground state (10 atoms, 432 k-points): 55 s on 16 vCPUs (AMD EPYC).", "Together these used 20 vCPU-minutes."]}}